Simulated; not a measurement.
{"series": "one dangling bond's passivants (at H113, a dangling bond on Si, backed by three O) in a stack of SiO₂ on strained Si₀.₅Ge₀.₅(001), by the passivant", "what_changes": "the passivant", "about": "These values are gathered from the members' own records, and the series may have further members that aren't given here. A pair of members is compared in the methods that have both. The methods disagree on it if two put it in opposite orders, each by more than any stated margin, and it's otherwise too close to tell if one is within that margin. Signs are counted likewise. A percentage is null where the mean size is within the margin. Agreement between methods doesn't show that they're right.", "quantities": [{"quantity": "the energy that passivation takes up, in eV, with atoms exchanged with their elements and the Fermi level at mid-gap in Si₀.₅Ge₀.₅", "methods_and_checks": ["Plane-wave PAW DFT, with waves that fade out about a cutoff of 510 eV and end at 561, the one k-point (¼, ¼, ¼) and 0.01 eV of Gaussian smearing. The meta-GGA r²SCAN and the screened hybrid HSE06 each relaxed all the atoms, at a fixed lattice. The learned potential PET-MAD proposed the forms. Each defect is in its lowest held charge, and a group such as OH is whole unless a note says otherwise. A layer's band edges are calculated apart, in the same functional on a k-mesh, and lined up by the potential at its inner atoms. They are the bulk material's, and lack a thin layer's confinement, though a monolayer's are those of the lone sheet. A crystal's have r²SCAN's shift from spin–orbit coupling, which nothing else has, and a glass's lie in the tails of its bands. Against 10 measured activation energies of H₂'s reaction with dangling bonds and of the H's loss, with zero-point terms, HSE06 was 0.35 eV off on average (16% of their size). That missed our marks, but beat predicting no change between like cases. The others' mean misses were: HISS 0.36 eV (17%), r²SCAN 0.39 eV (18%). At the Si and Ge of a channel, its barriers counted from H₂ in the gas were on average 0.33 eV too low (21%), and its energies to free an H atom 0.48 eV too high (18%). Some of the measured barriers count from H₂ dissolved in the oxide, which could move that first error by 0.1 eV (6%) either way. Those are all in Si, SiGe, SiC or SiO₂, and no other material's, passivant's or step's energy was checked. r²SCAN's anharmonic X–H stretches were on average 2.6% from 12 measured ones, some of them on free surfaces. That failed our check, as it did no better between like cases than predicting no change. Against 10 measured levels of dangling bonds at Si and SiC under SiO₂, HSE06 was 0.58 eV off on average (28% of the gap). That failed our check, as it did no better between like cases than predicting no change. On Si its +1/0 levels were on average 0.31 eV too low (28%), and its 0/−1 levels 0.13 eV too high (12%). On SiC those of a C adatom over a second-layer C, which may not be the measured centre, were 2.01 eV too high (62%). Against 46 measured levels of main-group defects in bulk crystals, placed in the middle of such stacks' channels, HSE06 gave a value for 43, and was 0.13 eV off on average (7% of the gap). That missed our marks, but beat predicting no change between like cases. Against 24 measured levels of transition metals placed likewise, HSE06 was 0.18 eV off on average (13% of the gap). That passed our check. Against 9 measured levels in insulators, which are less surely assigned, HSE06 gave a value for 7, and was 0.54 eV off on average (8% of the insulator's calculated gap), mostly too low. That missed our marks, but beat predicting no change between like cases. Against 36 measured valence offsets at insulators, HSE06 was 0.73 eV off on average (36% of their size), mostly too low. That missed our marks, but beat predicting no change between like cases. HSE06's isotropic hyperfine couplings were a median of 22% from 9 measured ones. That missed our marks, but beat predicting no change between like cases. For SiO₂ on strained Si₀.₅Ge₀.₅(001), the HSE06 barrier for electrons from Si₀.₅Ge₀.₅ into amorphous SiO₂, as a mean over its interfaces, is 0.70 eV (23%) under one laboratory's measurement. On SiO₂ on strained Si₀.₅Ge₀.₅(001): The disorder of so small a cell leaves a built-in field of about 0.5 V/nm in the film, in HSE06, which shifts its levels with depth."], "members": [{"member": "Al in place of the Si", "HSE06": -2.12, "HISS": -2.28, "r²SCAN": -2.09}, {"member": "As in place of the Si", "HSE06": 1.77, "HISS": 1.97, "r²SCAN": 1.96}, {"member": "B in place of the Si", "HSE06": -1.14, "HISS": -1.0, "r²SCAN": -0.96}, {"member": "Br", "note": "The stack was built round an H atom at this site, so a larger passivant may have less room than one that was there as the insulator grew.", "HSE06": -3.06, "HISS": -3.17, "r²SCAN": -3.17}, {"member": "Cl", "note": "The stack was built round an H atom at this site, so a larger passivant may have less room than one that was there as the insulator grew.", "HSE06": -3.62, "HISS": -3.75, "r²SCAN": -3.71}, {"member": "F", "note": "The stack was built round an H atom at this site, so a larger passivant may have less room than one that was there as the insulator grew.", "HSE06": -6.17, "HISS": -6.46, "r²SCAN": -6.18}, {"member": "H", "HSE06": -1.97, "HISS": -2.05, "r²SCAN": -1.88}, {"member": "NH₂", "note": "The stack was built round an H atom at this site, so a larger passivant may have less room than one that was there as the insulator grew.", "HSE06": -3.5, "HISS": -3.74, "r²SCAN": -3.46}, {"member": "O", "note": "At mid-gap HSE06 has the charge 0 when bare, and −1 with the passivant. The stack was built round an H atom at this site, so a larger passivant may have less room than one that was there as the insulator grew. In HSE06 the passivant isn't only a cap, as it also bonds to other atoms: in charge −1, Si121. Such a charge's energies aren't those of one bond.", "HSE06": -4.68, "HISS": -4.88, "r²SCAN": -4.89}, {"member": "OH", "note": "The stack was built round an H atom at this site, so a larger passivant may have less room than one that was there as the insulator grew.", "HSE06": -5.48, "HISS": -5.76, "r²SCAN": -5.45}, {"member": "P in place of the Si", "HSE06": 0.84, "HISS": 1.0, "r²SCAN": 1.07}, {"member": "S", "note": "At mid-gap HSE06 has the charge 0 when bare, and −1 with the passivant. The stack was built round an H atom at this site, so a larger passivant may have less room than one that was there as the insulator grew.", "HSE06": -1.55, "HISS": -1.57, "r²SCAN": -1.7}, {"member": "SH", "note": "The stack was built round an H atom at this site, so a larger passivant may have less room than one that was there as the insulator grew.", "HSE06": -2.65, "HISS": -2.78, "r²SCAN": -2.62}, {"member": "Sb in place of the Si", "HSE06": 1.46, "HISS": 1.62, "r²SCAN": 1.49}], "agreement": {"margin": 0.05, "all methods": {"on_each_member's_sign": {"agree": 14, "disagree": 0}, "on_each_pair's_order": {"agree": 90, "disagree": 0, "too_close_to_tell": 1}}, "HISS against HSE06": {"on_each_member's_sign": {"agree": 14, "disagree": 0}, "on_each_pair's_order": {"agree": 90, "disagree": 0, "too_close_to_tell": 1}, "mean_difference": -0.07, "mean_absolute_difference_as_percent_of_the_mean_size": 5.7, "mean_absolute_difference_in_changes_between_members_as_percent_of_their_mean_size": 6.9}, "r²SCAN against HSE06": {"on_each_member's_sign": {"agree": 14, "disagree": 0}, "on_each_pair's_order": {"agree": 91, "disagree": 0}, "mean_difference": 0.02, "mean_absolute_difference_as_percent_of_the_mean_size": 3.5, "mean_absolute_difference_in_changes_between_members_as_percent_of_their_mean_size": 5.2}}}, {"quantity": "the binding energy against the free atoms or radicals, in eV, with the Fermi level at mid-gap in Si₀.₅Ge₀.₅", "methods_and_checks": ["Plane-wave PAW DFT, with waves that fade out about a cutoff of 510 eV and end at 561, the one k-point (¼, ¼, ¼) and 0.01 eV of Gaussian smearing. The meta-GGA r²SCAN and the screened hybrid HSE06 each relaxed all the atoms, at a fixed lattice. The learned potential PET-MAD proposed the forms. Each defect is in its lowest held charge, and a group such as OH is whole unless a note says otherwise. A layer's band edges are calculated apart, in the same functional on a k-mesh, and lined up by the potential at its inner atoms. They are the bulk material's, and lack a thin layer's confinement, though a monolayer's are those of the lone sheet. A crystal's have r²SCAN's shift from spin–orbit coupling, which nothing else has, and a glass's lie in the tails of its bands. Against 10 measured activation energies of H₂'s reaction with dangling bonds and of the H's loss, with zero-point terms, HSE06 was 0.35 eV off on average (16% of their size). That missed our marks, but beat predicting no change between like cases. The others' mean misses were: HISS 0.36 eV (17%), r²SCAN 0.39 eV (18%). At the Si and Ge of a channel, its barriers counted from H₂ in the gas were on average 0.33 eV too low (21%), and its energies to free an H atom 0.48 eV too high (18%). Some of the measured barriers count from H₂ dissolved in the oxide, which could move that first error by 0.1 eV (6%) either way. Those are all in Si, SiGe, SiC or SiO₂, and no other material's, passivant's or step's energy was checked. r²SCAN's anharmonic X–H stretches were on average 2.6% from 12 measured ones, some of them on free surfaces. That failed our check, as it did no better between like cases than predicting no change. Against 10 measured levels of dangling bonds at Si and SiC under SiO₂, HSE06 was 0.58 eV off on average (28% of the gap). That failed our check, as it did no better between like cases than predicting no change. On Si its +1/0 levels were on average 0.31 eV too low (28%), and its 0/−1 levels 0.13 eV too high (12%). On SiC those of a C adatom over a second-layer C, which may not be the measured centre, were 2.01 eV too high (62%). Against 46 measured levels of main-group defects in bulk crystals, placed in the middle of such stacks' channels, HSE06 gave a value for 43, and was 0.13 eV off on average (7% of the gap). That missed our marks, but beat predicting no change between like cases. Against 24 measured levels of transition metals placed likewise, HSE06 was 0.18 eV off on average (13% of the gap). That passed our check. Against 9 measured levels in insulators, which are less surely assigned, HSE06 gave a value for 7, and was 0.54 eV off on average (8% of the insulator's calculated gap), mostly too low. That missed our marks, but beat predicting no change between like cases. Against 36 measured valence offsets at insulators, HSE06 was 0.73 eV off on average (36% of their size), mostly too low. That missed our marks, but beat predicting no change between like cases. HSE06's isotropic hyperfine couplings were a median of 22% from 9 measured ones. That missed our marks, but beat predicting no change between like cases. For SiO₂ on strained Si₀.₅Ge₀.₅(001), the HSE06 barrier for electrons from Si₀.₅Ge₀.₅ into amorphous SiO₂, as a mean over its interfaces, is 0.70 eV (23%) under one laboratory's measurement. On SiO₂ on strained Si₀.₅Ge₀.₅(001): The disorder of so small a cell leaves a built-in field of about 0.5 V/nm in the film, in HSE06, which shifts its levels with depth."], "members": [{"member": "Br", "note": "The stack was built round an H atom at this site, so a larger passivant may have less room than one that was there as the insulator grew.", "HSE06": 4.2, "HISS": 4.23, "r²SCAN": 4.32}, {"member": "Cl", "note": "The stack was built round an H atom at this site, so a larger passivant may have less room than one that was there as the insulator grew.", "HSE06": 4.93, "HISS": 4.96, "r²SCAN": 5.01}, {"member": "F", "note": "The stack was built round an H atom at this site, so a larger passivant may have less room than one that was there as the insulator grew.", "HSE06": 6.95, "HISS": 7.1, "r²SCAN": 7.04}, {"member": "H", "HSE06": 4.24, "HISS": 4.31, "r²SCAN": 4.21}, {"member": "NH₂", "note": "The stack was built round an H atom at this site, so a larger passivant may have less room than one that was there as the insulator grew.", "HSE06": 4.98, "HISS": 5.09, "r²SCAN": 4.94}, {"member": "O", "note": "At mid-gap HSE06 has the charge 0 when bare, and −1 with the passivant. The stack was built round an H atom at this site, so a larger passivant may have less room than one that was there as the insulator grew. In HSE06 the passivant isn't only a cap, as it also bonds to other atoms: in charge −1, Si121. Such a charge's energies aren't those of one bond.", "HSE06": 7.4, "HISS": 7.41, "r²SCAN": 7.72}, {"member": "OH", "note": "The stack was built round an H atom at this site, so a larger passivant may have less room than one that was there as the insulator grew.", "HSE06": 5.87, "HISS": 5.99, "r²SCAN": 5.9}, {"member": "S", "note": "At mid-gap HSE06 has the charge 0 when bare, and −1 with the passivant. The stack was built round an H atom at this site, so a larger passivant may have less room than one that was there as the insulator grew.", "HSE06": 4.39, "HISS": 4.27, "r²SCAN": 4.65}, {"member": "SH", "note": "The stack was built round an H atom at this site, so a larger passivant may have less room than one that was there as the insulator grew.", "HSE06": 4.0, "HISS": 4.02, "r²SCAN": 4.06}], "agreement": {"margin": 0.05, "all methods": {"on_each_member's_sign": {"agree": 9, "disagree": 0}, "on_each_pair's_order": {"agree": 32, "disagree": 2, "too_close_to_tell": 2}}, "HISS against HSE06": {"on_each_member's_sign": {"agree": 9, "disagree": 0}, "on_each_pair's_order": {"agree": 32, "disagree": 0, "too_close_to_tell": 4}, "mean_difference": 0.0467, "mean_absolute_difference_as_percent_of_the_mean_size": 1.4, "mean_absolute_difference_in_changes_between_members_as_percent_of_their_mean_size": 6.3}, "r²SCAN against HSE06": {"on_each_member's_sign": {"agree": 9, "disagree": 0}, "on_each_pair's_order": {"agree": 34, "disagree": 0, "too_close_to_tell": 2}, "mean_difference": 0.0989, "mean_absolute_difference_as_percent_of_the_mean_size": 2.2, "mean_absolute_difference_in_changes_between_members_as_percent_of_their_mean_size": 9.8}}}]}